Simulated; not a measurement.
{"series": "A molecule breaks one of a surface atom's bonds (the etchant: HCl; the proton's relay: none; the atom's end groups: (NH₂); the atom's bonds to the solid: 3; the kind of bond: one to the solid)", "what_changes": "the surface and its site, and where an atom has unlike bonds the one that breaks", "about": "These values are gathered from the members' own records, and the series may have further members that aren't given here. A pair of members is compared in the methods that have both. The methods disagree on it if two put it in opposite orders, each by more than any stated margin, and it's otherwise too close to tell if one is within that margin. Signs are counted likewise. A percentage is null where the mean size is within the margin. Agreement between methods doesn't show that they're right.", "quantities": [{"quantity": "the barrier from the lowest earlier minimum on the surface to the saddle, in eV", "methods_and_checks": ["Plane-wave PAW DFT on slabs in the DFT code, with no zero-point terms. A learned potential proposed the structures, r²SCAN+rVV10 converged them, and any other method is a single point on those. Where 17 saddles from the same search were set against experiments, mostly for small molecules on silicon and metals, r²SCAN+rVV10's energy from the gas was off by 0.38 eV on average (70% of their mean size), and too low in 16. Against seven measured activation energies of eliminations from silanes, halodisilanes and germanes in the gas, r²SCAN+rVV10 with zero-point terms was off by 0.18 eV on average (8%), and missed our mark on the changes between like reactions (0.28 eV off, or about 100% of their mean size). On those molecules ωB97M-V (7%) and CCSD(T) (5%) met our marks. The highest step of one atom's removal didn't predict the measured activation energies of eight whole etches of Si and SiO₂, and missed our mark. Three of those, all by halogens or their atoms, had a stage for which no path to a stable product was found, and the other five were off by 0.8 eV on average (about 80%). RPBE has no dispersion term, so can put a state that dispersion binds, as it does a large adsorbed molecule, far too high. The methods' agreement is therefore also counted without it."], "members": [{"member": "Ge(111), with one H on each top Ge atom; site 1; (*Ge)₃Ge(NH₂); bond to *Ge (a back bond)", "note": "Its own record lists a doubt. In its adsorbed complex a proton is shared or has passed to a base.", "r²SCAN+rVV10": 1.98, "HSE06-D3(BJ)": 2.12, "rev-vdW-DF2": 1.9, "RPBE": 2.05, "ωB97M-V": 2.16}, {"member": "amorphous Si₃N₄ with 4.3 NH₂ and 4.3 NH per nm²; site 1; (*N)₃Si(NH₂); bond to *N (a back bond)", "note": "Its own record lists a doubt. Its path starts with one bond already parted, for which no saddle was located. In its adsorbed complex a proton is shared or has passed to a base.", "r²SCAN+rVV10": 1.69, "HSE06-D3(BJ)": 1.75, "rev-vdW-DF2": 1.6, "RPBE": 1.59, "ωB97M-V": 1.67}, {"member": "β-Si₃N₄(0001) with 6.0 NH₂ and 6.0 NH per nm²; site 1; (*N)₂(*NH)Si(NH₂); bond to *N (a back bond)", "note": "No path was found."}], "agreement": {"margin": 0.03, "all methods but RPBE": {"on_each_member's_sign": {"agree": 2, "disagree": 0}, "on_each_pair's_order": {"agree": 1, "disagree": 0}}, "all methods": {"on_each_member's_sign": {"agree": 2, "disagree": 0}, "on_each_pair's_order": {"agree": 1, "disagree": 0}}, "HSE06-D3(BJ) against r²SCAN+rVV10": {"on_each_member's_sign": {"agree": 2, "disagree": 0}, "on_each_pair's_order": {"agree": 1, "disagree": 0}, "mean_difference": 0.1, "mean_absolute_difference_as_percent_of_the_mean_size": 5.4, "mean_absolute_difference_in_changes_between_members_as_percent_of_their_mean_size": 27.6}, "rev-vdW-DF2 against r²SCAN+rVV10": {"on_each_member's_sign": {"agree": 2, "disagree": 0}, "on_each_pair's_order": {"agree": 1, "disagree": 0}, "mean_difference": -0.085, "mean_absolute_difference_as_percent_of_the_mean_size": 4.6, "mean_absolute_difference_in_changes_between_members_as_percent_of_their_mean_size": 3.4}, "ωB97M-V against r²SCAN+rVV10": {"on_each_member's_sign": {"agree": 2, "disagree": 0}, "on_each_pair's_order": {"agree": 1, "disagree": 0}, "mean_difference": 0.08, "mean_absolute_difference_as_percent_of_the_mean_size": 5.4, "mean_absolute_difference_in_changes_between_members_as_percent_of_their_mean_size": 69.0}, "RPBE against r²SCAN+rVV10": {"on_each_member's_sign": {"agree": 2, "disagree": 0}, "on_each_pair's_order": {"agree": 1, "disagree": 0}, "mean_difference": -0.015, "mean_absolute_difference_as_percent_of_the_mean_size": 4.6, "mean_absolute_difference_in_changes_between_members_as_percent_of_their_mean_size": 58.6}}}, {"quantity": "the largest rise on the whole way from the reactants to the products, any desorption included, in eV", "methods_and_checks": ["Plane-wave PAW DFT on slabs in the DFT code, with no zero-point terms. A learned potential proposed the structures, r²SCAN+rVV10 converged them, and any other method is a single point on those. Where 17 saddles from the same search were set against experiments, mostly for small molecules on silicon and metals, r²SCAN+rVV10's energy from the gas was off by 0.38 eV on average (70% of their mean size), and too low in 16. Against seven measured activation energies of eliminations from silanes, halodisilanes and germanes in the gas, r²SCAN+rVV10 with zero-point terms was off by 0.18 eV on average (8%), and missed our mark on the changes between like reactions (0.28 eV off, or about 100% of their mean size). On those molecules ωB97M-V (7%) and CCSD(T) (5%) met our marks. The highest step of one atom's removal didn't predict the measured activation energies of eight whole etches of Si and SiO₂, and missed our mark. Three of those, all by halogens or their atoms, had a stage for which no path to a stable product was found, and the other five were off by 0.8 eV on average (about 80%). RPBE has no dispersion term, so can put a state that dispersion binds, as it does a large adsorbed molecule, far too high. The methods' agreement is therefore also counted without it."], "members": [{"member": "Ge(111), with one H on each top Ge atom; site 1; (*Ge)₃Ge(NH₂); bond to *Ge (a back bond)", "note": "Its own record lists a doubt. In its adsorbed complex a proton is shared or has passed to a base.", "r²SCAN+rVV10": 1.98, "HSE06-D3(BJ)": 2.12, "rev-vdW-DF2": 1.9, "RPBE": 2.05, "ωB97M-V": 2.16}, {"member": "amorphous Si₃N₄ with 4.3 NH₂ and 4.3 NH per nm²; site 1; (*N)₃Si(NH₂); bond to *N (a back bond)", "note": "Its own record lists a doubt. Its path starts with one bond already parted, for which no saddle was located. In its adsorbed complex a proton is shared or has passed to a base.", "r²SCAN+rVV10": 1.69, "HSE06-D3(BJ)": 1.75, "rev-vdW-DF2": 1.6, "RPBE": 1.59, "ωB97M-V": 1.67}, {"member": "β-Si₃N₄(0001) with 6.0 NH₂ and 6.0 NH per nm²; site 1; (*N)₂(*NH)Si(NH₂); bond to *N (a back bond)", "note": "No path was found."}], "agreement": {"margin": 0.03, "all methods but RPBE": {"on_each_member's_sign": {"agree": 2, "disagree": 0}, "on_each_pair's_order": {"agree": 1, "disagree": 0}}, "all methods": {"on_each_member's_sign": {"agree": 2, "disagree": 0}, "on_each_pair's_order": {"agree": 1, "disagree": 0}}, "HSE06-D3(BJ) against r²SCAN+rVV10": {"on_each_member's_sign": {"agree": 2, "disagree": 0}, "on_each_pair's_order": {"agree": 1, "disagree": 0}, "mean_difference": 0.1, "mean_absolute_difference_as_percent_of_the_mean_size": 5.4, "mean_absolute_difference_in_changes_between_members_as_percent_of_their_mean_size": 27.6}, "rev-vdW-DF2 against r²SCAN+rVV10": {"on_each_member's_sign": {"agree": 2, "disagree": 0}, "on_each_pair's_order": {"agree": 1, "disagree": 0}, "mean_difference": -0.085, "mean_absolute_difference_as_percent_of_the_mean_size": 4.6, "mean_absolute_difference_in_changes_between_members_as_percent_of_their_mean_size": 3.4}, "ωB97M-V against r²SCAN+rVV10": {"on_each_member's_sign": {"agree": 2, "disagree": 0}, "on_each_pair's_order": {"agree": 1, "disagree": 0}, "mean_difference": 0.08, "mean_absolute_difference_as_percent_of_the_mean_size": 5.4, "mean_absolute_difference_in_changes_between_members_as_percent_of_their_mean_size": 69.0}, "RPBE against r²SCAN+rVV10": {"on_each_member's_sign": {"agree": 2, "disagree": 0}, "on_each_pair's_order": {"agree": 1, "disagree": 0}, "mean_difference": -0.015, "mean_absolute_difference_as_percent_of_the_mean_size": 4.6, "mean_absolute_difference_in_changes_between_members_as_percent_of_their_mean_size": 58.6}}}, {"quantity": "the saddle's energy from the gas, in eV", "methods_and_checks": ["Plane-wave PAW DFT on slabs in the DFT code, with no zero-point terms. A learned potential proposed the structures, r²SCAN+rVV10 converged them, and any other method is a single point on those. Where 17 saddles from the same search were set against experiments, mostly for small molecules on silicon and metals, r²SCAN+rVV10's energy from the gas was off by 0.38 eV on average (70% of their mean size), and too low in 16. Against seven measured activation energies of eliminations from silanes, halodisilanes and germanes in the gas, r²SCAN+rVV10 with zero-point terms was off by 0.18 eV on average (8%), and missed our mark on the changes between like reactions (0.28 eV off, or about 100% of their mean size). On those molecules ωB97M-V (7%) and CCSD(T) (5%) met our marks. The highest step of one atom's removal didn't predict the measured activation energies of eight whole etches of Si and SiO₂, and missed our mark. Three of those, all by halogens or their atoms, had a stage for which no path to a stable product was found, and the other five were off by 0.8 eV on average (about 80%). RPBE has no dispersion term, so can put a state that dispersion binds, as it does a large adsorbed molecule, far too high. The methods' agreement is therefore also counted without it."], "members": [{"member": "Ge(111), with one H on each top Ge atom; site 1; (*Ge)₃Ge(NH₂); bond to *Ge (a back bond)", "note": "Its own record lists a doubt. In its adsorbed complex a proton is shared or has passed to a base.", "r²SCAN+rVV10": 1.28, "HSE06-D3(BJ)": 1.39, "rev-vdW-DF2": 1.23, "RPBE": 1.82, "ωB97M-V": 1.53}, {"member": "amorphous Si₃N₄ with 4.3 NH₂ and 4.3 NH per nm²; site 1; (*N)₃Si(NH₂); bond to *N (a back bond)", "note": "Its own record lists a doubt. Its path starts with one bond already parted, for which no saddle was located. In its adsorbed complex a proton is shared or has passed to a base.", "r²SCAN+rVV10": 0.35, "HSE06-D3(BJ)": 0.34, "rev-vdW-DF2": 0.34, "RPBE": 0.84, "ωB97M-V": 0.41}, {"member": "β-Si₃N₄(0001) with 6.0 NH₂ and 6.0 NH per nm²; site 1; (*N)₂(*NH)Si(NH₂); bond to *N (a back bond)", "note": "No path was found."}], "agreement": {"margin": 0.03, "all methods but RPBE": {"on_each_member's_sign": {"agree": 2, "disagree": 0}, "on_each_pair's_order": {"agree": 1, "disagree": 0}}, "all methods": {"on_each_member's_sign": {"agree": 2, "disagree": 0}, "on_each_pair's_order": {"agree": 1, "disagree": 0}}, "HSE06-D3(BJ) against r²SCAN+rVV10": {"on_each_member's_sign": {"agree": 2, "disagree": 0}, "on_each_pair's_order": {"agree": 1, "disagree": 0}, "mean_difference": 0.05, "mean_absolute_difference_as_percent_of_the_mean_size": 7.4, "mean_absolute_difference_in_changes_between_members_as_percent_of_their_mean_size": 12.9}, "rev-vdW-DF2 against r²SCAN+rVV10": {"on_each_member's_sign": {"agree": 2, "disagree": 0}, "on_each_pair's_order": {"agree": 1, "disagree": 0}, "mean_difference": -0.03, "mean_absolute_difference_as_percent_of_the_mean_size": 3.7, "mean_absolute_difference_in_changes_between_members_as_percent_of_their_mean_size": 4.3}, "ωB97M-V against r²SCAN+rVV10": {"on_each_member's_sign": {"agree": 2, "disagree": 0}, "on_each_pair's_order": {"agree": 1, "disagree": 0}, "mean_difference": 0.155, "mean_absolute_difference_as_percent_of_the_mean_size": 19.0, "mean_absolute_difference_in_changes_between_members_as_percent_of_their_mean_size": 20.4}, "RPBE against r²SCAN+rVV10": {"on_each_member's_sign": {"agree": 2, "disagree": 0}, "on_each_pair's_order": {"agree": 1, "disagree": 0}, "mean_difference": 0.515, "mean_absolute_difference_as_percent_of_the_mean_size": 63.2, "mean_absolute_difference_in_changes_between_members_as_percent_of_their_mean_size": 5.4}}}, {"quantity": "the adsorption energy, in eV", "methods_and_checks": ["Plane-wave PAW DFT on slabs in the DFT code, with no zero-point terms. A learned potential proposed the structures, r²SCAN+rVV10 converged them, and any other method is a single point on those. Where 17 saddles from the same search were set against experiments, mostly for small molecules on silicon and metals, r²SCAN+rVV10's energy from the gas was off by 0.38 eV on average (70% of their mean size), and too low in 16. Against seven measured activation energies of eliminations from silanes, halodisilanes and germanes in the gas, r²SCAN+rVV10 with zero-point terms was off by 0.18 eV on average (8%), and missed our mark on the changes between like reactions (0.28 eV off, or about 100% of their mean size). On those molecules ωB97M-V (7%) and CCSD(T) (5%) met our marks. The highest step of one atom's removal didn't predict the measured activation energies of eight whole etches of Si and SiO₂, and missed our mark. Three of those, all by halogens or their atoms, had a stage for which no path to a stable product was found, and the other five were off by 0.8 eV on average (about 80%). RPBE has no dispersion term, so can put a state that dispersion binds, as it does a large adsorbed molecule, far too high. The methods' agreement is therefore also counted without it."], "members": [{"member": "Ge(111), with one H on each top Ge atom; site 1; (*Ge)₃Ge(NH₂); bond to *Ge (a back bond)", "note": "Its own record lists a doubt. In its adsorbed complex a proton is shared or has passed to a base.", "r²SCAN+rVV10": -0.7, "HSE06-D3(BJ)": -0.73, "rev-vdW-DF2": -0.67, "RPBE": -0.23, "ωB97M-V": -0.63}, {"member": "amorphous Si₃N₄ with 4.3 NH₂ and 4.3 NH per nm²; site 1; (*N)₃Si(NH₂); bond to *N (a back bond)", "note": "Its own record lists a doubt. Its path starts with one bond already parted, for which no saddle was located. In its adsorbed complex a proton is shared or has passed to a base.", "r²SCAN+rVV10": -1.34, "HSE06-D3(BJ)": -1.41, "rev-vdW-DF2": -1.26, "RPBE": -0.75, "ωB97M-V": -1.26}], "agreement": {"margin": 0.03, "all methods but RPBE": {"on_each_member's_sign": {"agree": 2, "disagree": 0}, "on_each_pair's_order": {"agree": 1, "disagree": 0}}, "all methods": {"on_each_member's_sign": {"agree": 2, "disagree": 0}, "on_each_pair's_order": {"agree": 1, "disagree": 0}}, "HSE06-D3(BJ) against r²SCAN+rVV10": {"on_each_member's_sign": {"agree": 2, "disagree": 0}, "on_each_pair's_order": {"agree": 1, "disagree": 0}, "mean_difference": -0.05, "mean_absolute_difference_as_percent_of_the_mean_size": 4.9, "mean_absolute_difference_in_changes_between_members_as_percent_of_their_mean_size": 6.2}, "rev-vdW-DF2 against r²SCAN+rVV10": {"on_each_member's_sign": {"agree": 2, "disagree": 0}, "on_each_pair's_order": {"agree": 1, "disagree": 0}, "mean_difference": 0.055, "mean_absolute_difference_as_percent_of_the_mean_size": 5.4, "mean_absolute_difference_in_changes_between_members_as_percent_of_their_mean_size": 7.8}, "ωB97M-V against r²SCAN+rVV10": {"on_each_member's_sign": {"agree": 2, "disagree": 0}, "on_each_pair's_order": {"agree": 1, "disagree": 0}, "mean_difference": 0.075, "mean_absolute_difference_as_percent_of_the_mean_size": 7.4, "mean_absolute_difference_in_changes_between_members_as_percent_of_their_mean_size": 1.6}, "RPBE against r²SCAN+rVV10": {"on_each_member's_sign": {"agree": 2, "disagree": 0}, "on_each_pair's_order": {"agree": 1, "disagree": 0}, "mean_difference": 0.53, "mean_absolute_difference_as_percent_of_the_mean_size": 52.0, "mean_absolute_difference_in_changes_between_members_as_percent_of_their_mean_size": 18.8}}}, {"quantity": "the reaction energy, in eV", "methods_and_checks": ["Plane-wave PAW DFT on slabs in the DFT code, with no zero-point terms. A learned potential proposed the structures, r²SCAN+rVV10 converged them, and any other method is a single point on those. Where 17 saddles from the same search were set against experiments, mostly for small molecules on silicon and metals, r²SCAN+rVV10's energy from the gas was off by 0.38 eV on average (70% of their mean size), and too low in 16. Against seven measured activation energies of eliminations from silanes, halodisilanes and germanes in the gas, r²SCAN+rVV10 with zero-point terms was off by 0.18 eV on average (8%), and missed our mark on the changes between like reactions (0.28 eV off, or about 100% of their mean size). On those molecules ωB97M-V (7%) and CCSD(T) (5%) met our marks. The highest step of one atom's removal didn't predict the measured activation energies of eight whole etches of Si and SiO₂, and missed our mark. Three of those, all by halogens or their atoms, had a stage for which no path to a stable product was found, and the other five were off by 0.8 eV on average (about 80%). RPBE has no dispersion term, so can put a state that dispersion binds, as it does a large adsorbed molecule, far too high. The methods' agreement is therefore also counted without it."], "members": [{"member": "Ge(111), with one H on each top Ge atom; site 1; (*Ge)₃Ge(NH₂); bond to *Ge (a back bond)", "note": "Its own record lists a doubt. In its adsorbed complex a proton is shared or has passed to a base. It's to the lowest product found. The path's own is +0.28 eV in r²SCAN+rVV10. ", "r²SCAN+rVV10": 0.21, "HSE06-D3(BJ)": 0.28, "rev-vdW-DF2": 0.27, "RPBE": 0.81, "ωB97M-V": 0.24}, {"member": "amorphous Si₃N₄ with 4.3 NH₂ and 4.3 NH per nm²; site 1; (*N)₃Si(NH₂); bond to *N (a back bond)", "note": "Its own record lists a doubt. In its adsorbed complex a proton is shared or has passed to a base. It's to the lowest product found, which is at another bond or site than the path. The path's own is +0.30 eV in r²SCAN+rVV10. ", "r²SCAN+rVV10": -1.65, "HSE06-D3(BJ)": -1.67, "rev-vdW-DF2": -1.5, "RPBE": -1.06, "ωB97M-V": -1.6}, {"member": "β-Si₃N₄(0001) with 6.0 NH₂ and 6.0 NH per nm²; site 1; (*N)₂(*NH)Si(NH₂); bond to *N (a back bond)", "note": "Its own record lists a doubt. It's to the lowest product found. The first search's product gives +0.51 eV in r²SCAN+rVV10. ", "r²SCAN+rVV10": 0.21, "HSE06-D3(BJ)": 0.25, "rev-vdW-DF2": 0.28, "RPBE": 0.66, "ωB97M-V": 0.31}], "agreement": {"margin": 0.03, "all methods but RPBE": {"on_each_member's_sign": {"agree": 3, "disagree": 0}, "on_each_pair's_order": {"agree": 2, "disagree": 0, "too_close_to_tell": 1}}, "all methods": {"on_each_member's_sign": {"agree": 3, "disagree": 0}, "on_each_pair's_order": {"agree": 2, "disagree": 1}}, "HSE06-D3(BJ) against r²SCAN+rVV10": {"on_each_member's_sign": {"agree": 3, "disagree": 0}, "on_each_pair's_order": {"agree": 2, "disagree": 0, "too_close_to_tell": 1}, "mean_difference": 0.03, "mean_absolute_difference_as_percent_of_the_mean_size": 6.3, "mean_absolute_difference_in_changes_between_members_as_percent_of_their_mean_size": 4.8}, "rev-vdW-DF2 against r²SCAN+rVV10": {"on_each_member's_sign": {"agree": 3, "disagree": 0}, "on_each_pair's_order": {"agree": 2, "disagree": 0, "too_close_to_tell": 1}, "mean_difference": 0.0933, "mean_absolute_difference_as_percent_of_the_mean_size": 13.5, "mean_absolute_difference_in_changes_between_members_as_percent_of_their_mean_size": 4.8}, "ωB97M-V against r²SCAN+rVV10": {"on_each_member's_sign": {"agree": 3, "disagree": 0}, "on_each_pair's_order": {"agree": 2, "disagree": 0, "too_close_to_tell": 1}, "mean_difference": 0.06, "mean_absolute_difference_as_percent_of_the_mean_size": 8.7, "mean_absolute_difference_in_changes_between_members_as_percent_of_their_mean_size": 3.8}, "RPBE against r²SCAN+rVV10": {"on_each_member's_sign": {"agree": 3, "disagree": 0}, "on_each_pair's_order": {"agree": 2, "disagree": 0, "too_close_to_tell": 1}, "mean_difference": 0.547, "mean_absolute_difference_as_percent_of_the_mean_size": 79.2, "mean_absolute_difference_in_changes_between_members_as_percent_of_their_mean_size": 8.1}}}]}